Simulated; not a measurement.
{"formula": "CaIrGaSn", "space_group": "C2/m", "property": "optical response and colour of a metal", "method": {"name": "r²SCAN", "program": "dft", "known_error": "In our tests on 21 metals, its reflectance near 633 nm missed the measured one by 4 percentage points in the median, but by 19 to 28 in copper, TiN and AuAl₂, and in an earlier test by 38 in VN."}, "notes": ["The spectrum is that of independent particles, without local fields or spin–orbit coupling. The free electrons' damping isn't calculated, but taken as 0.1 eV. The transitions between bands are smeared by 0.1 eV, and their lifetimes, which would smooth peaks and dips, are left out.", "A reflectance is a flat surface's at normal incidence, and the colour is that of its mirror reflection in daylight. They and ε are means over polarisations. The film is free-standing and has that mean ε, and the sunlight is AM1.5G. The sphere is far smaller than the wavelength, and a value for a range is a mean over photon energy.", "The lowest plasmon is taken as the first energy at which ε₁ rises through zero with an ε₂ under 2, or under 5 if that zero is sharp. The strongest peak of energy loss can lie far higher. Over 8 eV ε₁ often grazes zero, so the plasmon can be many eV wide, and another zero could have counted. Its energy hasn't been tested against measurement."], "values": {"unscreened_plasma_energy_of_free_electrons_eV": 4.44, "least_unscreened_plasma_energy_over_polarisations_eV": 3.24, "polarisation_of_plasmon_and_onset": "in the direction in which the crystal conducts best", "lowest_plasmon_eV": 14.1, "interband_onset_eV": null, "reflectance_percent": {"450 nm": 43, "550 nm": 47, "633 nm": 55, "650 nm": 56}, "permittivity_at_633_nm": {"ε1": -3.4, "ε2": 15}, "interband_ε2": {"0.5 eV": 43, "0.75 eV": 28, "1 eV": 22, "1.25 eV": 19, "1.5 eV": 18, "2 eV": 14, "3 eV": 11, "5 eV": 7.1}, "plasmonic_quality_−ε1/ε2_at_633_nm": 0.23, "colour_CIELAB": {"L*": 75, "a*": 5, "b*": 6, "C*": 8}, "sunlight_absorbed_by_an_opaque_piece_percent": 45, "daylight_through_a_10_nm_film_percent": 35, "width_of_hyperbolic_range_eV": 0.0, "absorption_of_a_small_sphere_in_water_um2_per_um3": {"400 to 700 nm": 19, "700 to 1350 nm": 6.4}, "mean_interband_ε2_from_800_to_2500_nm": 25}, "structure": {"cell": {"a": 10.725, "b": 4.231, "c": 7.352, "beta": 90.58}, "sites": [["Ca", "4i", 0.0658, 0, 0.273], ["Ir", "4i", 0.2126, 0, 0.7395], ["Ga", "4i", 0.3377, 0, 0.4467], ["Sn", "4i", 0.3556, 0, 0.0498]], "relaxed_in": "r²SCAN", "starting_structure": "a calculated one from the Open Quantum Materials Database"}, "ground_state": {"method": "r²SCAN", "program": "dft", "energy_above_hull_meV_per_atom": 17, "magnetic_order": "none"}, "notes_on_the_results": {"notes": ["The free electrons' plasma energy is 4.44 eV (5.2 along b, 4.6 along c and 3.2 along a). The plasmon is given for light polarised in the direction in which the crystal conducts best. That polarisation's ε₁ first rises through zero at 1.37 eV, but with an ε₂ of 19 that is too damped to count as a plasmon. The lowest zero that is sharp, or has little loss, is the plasmon at 14.10 eV.", "For light polarised in the direction in which the crystal conducts best, the ε₂ of the transitions between bands is already over 1 at 0.3 eV, the lowest energy that is looked at, so no onset is given. A clear window, in which it stays under 1 just above the plasmon, is looked for only where the plasmon lies under 5 eV.", "At 633 nm, by axis, ε is −8.4 + 13i along b, −4.3 + 15i at 13° from c and 2.4 + 16i at 14° from a. Depending on the polarisation, the reflectance runs from 48 to 63%, a contrast of 14 points by the unrounded values.", "The absorption of a small sphere of it in water has no strong, clear peak between 0.5 and 5 eV, but rises to 62 μm² per μm³ by 5 eV. The sphere's plasmon needs ε₁ near −3.5 and a small ε₂.", "From 2.66 eV to 6.16 eV, ε₁ is negative for one polarisation and positive for another, and that is the widest of several such stretches. But to count as hyperbolic it has to be larger in size than ε₂ in both, and no such range is 0.05 eV wide. Within that stretch it comes nearest at 4.76 eV, where ε is −2.7 + 8.0i along c and 1.4 + 6.6i along a."]}, "run_times": {"this_property": ["r²SCAN single point with independent-particle optics (8 atoms, 360 k-points, 124 bands, k·p interpolation between the k-points): 2.2 min on 4 vCPUs (Intel Xeon)."]}}